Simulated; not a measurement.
{"material": "amorphous Sc₀.₅Si₀.₅O₁.₅N₀.₁₇ on GaN", "family": "amorphous insulators on GaN and silicon carbide", "design": {"channel": "GaN", "host": "Sc", "guest": "Si", "share": 0.5, "nitrogen": 0.1}, "what": "one cell of amorphous Sc₀.₅Si₀.₅O₁.₅N₀.₁₇", "formula": "Sc21N7O63Si21", "method": "Quenched from the melt with the learned potential PET-MAD, which also gave the vibrations, and relaxed with its cell in r²SCAN (our DFT code). The gap with vibrations is from one snapshot, so its difference from the gap at rest is noisy. A gap is at Γ. It passes over one filled level for every 20 anions, and up to as many empty ones that are spread over fewer than ten atoms. The optical permittivity is from r²SCAN in VASP.", "check_against_measurements": {"summary": "Barriers for holes were compared with 18 photoemission values from three groups, mostly of simple oxides on GaN. A change of insulator within one group's values was 0.63 eV off, against 1.03 eV for predicting no change, but among the metal oxides alone it was hardly better than predicting no change. Barriers for electrons failed the same check (1.6 eV off, no better than no change), and oxynitrides, the interface's own dipole and the other properties are unchecked.", "properties": {"barrier for holes": {"bar": "missed, with an error in a change of 0.63 eV, where 0.5 was allowed and predicting no change gives 1.03", "least_change_taken_as_resolved": "0.65 eV"}}, "failed": {"barrier for electrons": "an error in a change of 1.63 eV, against a bar of 0.50 and 1.60 for predicting no change"}}, "known_limit": "Against 12 measured cases on GaN and SiC, ten of this method's conduction edges were within about 0.8 eV, as often high as low. MgO's was about 3 eV too low, and that of an oxide of Al and Ti 1.5 eV too high. So a change in the barrier for electrons between insulators was no better than predicting none.", "caveats": ["By our own rule, a cell is partly crystallised if its cations' strongest Bragg peak is over half a perfect crystal's. Glassy ones have 0.15 to 0.4 of it, and some lie between.", "The hybrid's gaps of these glasses can miss those of real films by about 2 eV either way. Silica's is 9.9 eV against a measured 8.9 (Afanas'ev and Stesmans, 2000), and MgO's barriers on GaN are 2.3 eV for holes and 0.1 for electrons, against a measured 1.2 and 2.8 (Supardan and colleagues, 2019)."], "quench_ps": 13.8, "partly_crystallised": false, "density_g_cm3": 2.951, "optical_permittivity_zz": 3.137, "gap_ev": {"r2scan": 4.385, "hse06": 5.531, "dielectric_dependent_pbe0": 6.975, "dielectric_dependent_pbe0_with_vibrations": 6.768}, "cations": {"Sc": {"anions_around": 5.762, "median_bond_angstrom": 2.122}, "Si": {"anions_around": 4.0, "median_bond_angstrom": 1.642}}, "largest_force_left_ev_angstrom": 0.031, "structure_from_learned_potential": {"lattice_angstrom": [[11.414, 0.0, 0.0], [0.0, 11.414, 0.0], [0.0, 0.0, 11.414]], "sites_fractional": [["Si", 0.8383, 0.4008, 0.4934], ["Sc", 0.1633, 0.5215, 0.1432], ["O", 0.8279, 0.1351, 0.2098], ["Si", 0.5368, 0.7231, 0.5769], ["N", 0.2551, 0.3868, 0.0751], ["O", 0.936, 0.1541, 0.4898], ["Si", 0.876, 0.6972, 0.9416], ["Si", 0.6988, 0.184, 0.1616], ["Si", 0.4659, 0.1302, 0.4672], ["O", 0.1176, 0.2355, 0.8942], ["Sc", 0.2317, 0.5799, 0.8295], ["O", 0.1403, 0.2757, 0.4848], ["O", 0.2199, 0.7581, 0.8212], ["O", 0.6136, 0.2075, 0.7662], ["O", 0.5506, 0.7151, 0.1118], ["O", 0.8742, 0.6739, 0.0804], ["O", 0.0867, 0.1008, 0.0794], ["O", 0.3349, 0.1353, 0.1704], ["O", 0.6922, 0.0026, 0.8682], ["Si", 0.3829, 0.4161, 0.0115], ["O", 0.8337, 0.1286, 0.7098], ["O", 0.8425, 0.698, 0.375], ["O", 0.6449, 0.5283, 0.9655], ["Si", 0.0684, 0.1592, 0.5322], ["O", 0.01, 0.0392, 0.3007], ["Si", 0.1344, 0.7661, 0.9383], ["N", 0.0317, 0.835, 0.4206], ["O", 0.6424, 0.6115, 0.3009], ["O", 0.9528, 0.9325, 0.6811], ["Si", 0.7438, 0.503, 0.863], ["O", 0.4036, 0.1375, 0.5956], ["Sc", 0.6115, 0.3558, 0.0154], ["Si", 0.9585, 0.0615, 0.7347], ["Sc", 0.2152, 0.0045, 0.132], ["O", 0.108, 0.5491, 0.7158], ["O", 0.5656, 0.8377, 0.3015], ["Sc", 0.9043, 0.3157, 0.1868], ["Si", 0.0232, 0.1664, 0.9747], ["O", 0.7457, 0.5075, 0.4766], ["Sc", 0.3706, 0.8449, 0.3578], ["Sc", 0.0772, 0.4214, 0.3878], ["Si", 0.487, 0.8322, 0.0623], ["O", 0.5626, 0.7513, 0.7164], ["O", 0.4761, 0.3892, 0.1263], ["O", 0.7932, 0.9886, 0.3922], ["O", 0.2128, 0.9339, 0.296], ["Sc", 0.5199, 0.6293, 0.867], ["O", 0.4384, 0.016, 0.3805], ["N", 0.6512, 0.164, 0.021], ["Si", 0.5861, 0.0418, 0.9561], ["Sc", 0.3097, 0.2886, 0.5536], ["O", 0.4153, 0.6733, 0.2947], ["O", 0.6041, 0.1049, 0.4924], ["O", 0.1442, 0.0467, 0.4839], ["Sc", 0.4385, 0.1902, 0.7844], ["Sc", 0.7722, 0.1758, 0.87], ["O", 0.1933, 0.883, 0.9979], ["Sc", 0.9232, 0.7441, 0.226], ["Si", 0.7262, 0.6314, 0.4146], ["N", 0.0925, 0.5825, 0.471], ["Sc", 0.3404, 0.3126, 0.22], ["O", 0.9953, 0.7731, 0.9116], ["O", 0.8692, 0.5644, 0.8804], ["O", 0.8663, 0.9012, 0.1896], ["N", 0.4739, 0.5994, 0.5325], ["O", 0.2992, 0.4636, 0.558], ["O", 0.2489, 0.7402, 0.4289], ["O", 0.954, 0.0757, 0.8807], ["Si", 0.4203, 0.502, 0.6262], ["O", 0.2731, 0.2737, 0.7302], ["Si", 0.0213, 0.5697, 0.6053], ["Sc", 0.4743, 0.0427, 0.2052], ["N", 0.0676, 0.15, 0.6812], ["O", 0.7504, 0.3587, 0.8634], ["O", 0.9467, 0.4444, 0.5773], ["O", 0.4089, 0.246, 0.4018], ["O", 0.9165, 0.2497, 0.017], ["Sc", 0.7, 0.8644, 0.7617], ["O", 0.7652, 0.7617, 0.8804], ["Sc", 0.3206, 0.577, 0.4192], ["Sc", 0.6246, 0.9255, 0.4486], ["O", 0.2448, 0.06, 0.8025], ["Sc", 0.6488, 0.3553, 0.6882], ["N", 0.4536, 0.0465, 0.8954], ["Sc", 0.3234, 0.9212, 0.8603], ["O", 0.4522, 0.7959, 0.9305], ["O", 0.0957, 0.6771, 0.2547], ["O", 0.6637, 0.5279, 0.7475], ["O", 0.7567, 0.303, 0.5567], ["Si", 0.0996, 0.9606, 0.3801], ["O", 0.7273, 0.3261, 0.1587], ["O", 0.8988, 0.3632, 0.3706], ["Si", 0.5476, 0.7033, 0.2532], ["O", 0.3887, 0.5502, 0.9628], ["O", 0.2481, 0.4508, 0.3099], ["O", 0.3931, 0.5654, 0.7502], ["O", 0.5783, 0.9458, 0.0682], ["Si", 0.8722, 0.011, 0.2746], ["O", 0.1561, 0.6352, 0.9956], ["O", 0.6031, 0.1421, 0.2532], ["Sc", 0.8956, 0.8281, 0.5479], ["O", 0.4812, 0.3731, 0.641], ["O", 0.4546, 0.332, 0.9156], ["Sc", 0.7771, 0.1164, 0.5421], ["O", 0.9312, 0.6785, 0.6202], ["O", 0.6679, 0.7266, 0.5067], ["O", 0.4753, 0.8392, 0.5194], ["Si", 0.1766, 0.1812, 0.777], ["O", 0.7324, 0.9247, 0.5977], ["O", 0.0349, 0.4248, 0.2079], ["Si", 0.1106, 0.7103, 0.396], ["O", 0.3853, 0.8864, 0.1501]]}, "structure_after_r2scan": {"lattice_angstrom": [[11.605, 0.008, -0.214], [0.008, 11.265, -0.168], [-0.214, -0.168, 11.369]], "sites_fractional": [["Si", 0.8417, 0.3971, 0.491], ["Sc", 0.1584, 0.517, 0.139], ["O", 0.8206, 0.1315, 0.2116], ["Si", 0.5394, 0.7187, 0.5752], ["N", 0.2629, 0.3898, 0.0711], ["O", 0.9333, 0.1552, 0.4929], ["Si", 0.8804, 0.6962, 0.9406], ["Si", 0.6947, 0.1877, 0.1641], ["Si", 0.4663, 0.131, 0.4728], ["O", 0.1122, 0.2473, 0.9008], ["Sc", 0.2359, 0.5803, 0.8298], ["O", 0.1374, 0.2753, 0.4862], ["O", 0.2155, 0.7599, 0.8219], ["O", 0.6152, 0.2043, 0.7635], ["O", 0.5435, 0.7151, 0.1077], ["O", 0.8847, 0.6682, 0.0785], ["O", 0.0883, 0.1164, 0.0899], ["O", 0.3383, 0.1379, 0.1708], ["O", 0.6908, 0.0014, 0.8723], ["Si", 0.3877, 0.4204, 0.0116], ["O", 0.8381, 0.1286, 0.7169], ["O", 0.8374, 0.7029, 0.3772], ["O", 0.6469, 0.5366, 0.9616], ["Si", 0.0651, 0.1615, 0.5353], ["O", 0.0026, 0.0365, 0.3021], ["Si", 0.1345, 0.7676, 0.9388], ["N", 0.0335, 0.8306, 0.4145], ["O", 0.6415, 0.6107, 0.2944], ["O", 0.9611, 0.938, 0.6685], ["Si", 0.7414, 0.5042, 0.8603], ["O", 0.4026, 0.1342, 0.5983], ["Sc", 0.6146, 0.3644, 0.0185], ["Si", 0.9651, 0.0641, 0.7349], ["Sc", 0.2146, 0.0112, 0.135], ["O", 0.1109, 0.5472, 0.7158], ["O", 0.5663, 0.8405, 0.2995], ["Sc", 0.9059, 0.306, 0.1866], ["Si", 0.0249, 0.1681, 0.9754], ["O", 0.7504, 0.5038, 0.4661], ["Sc", 0.3678, 0.8452, 0.3563], ["Sc", 0.0805, 0.4186, 0.3835], ["Si", 0.4804, 0.8343, 0.0609], ["O", 0.5665, 0.7505, 0.7157], ["O", 0.4807, 0.3975, 0.1283], ["O", 0.7905, 0.9872, 0.3935], ["O", 0.2089, 0.9366, 0.2967], ["Sc", 0.5177, 0.6336, 0.8685], ["O", 0.4385, 0.016, 0.3814], ["N", 0.646, 0.1676, 0.0218], ["Si", 0.5833, 0.0417, 0.9546], ["Sc", 0.3052, 0.2853, 0.5575], ["O", 0.4182, 0.6734, 0.2929], ["O", 0.6031, 0.1053, 0.4997], ["O", 0.1394, 0.0462, 0.4877], ["Sc", 0.4423, 0.1937, 0.7839], ["Sc", 0.7694, 0.1752, 0.8738], ["O", 0.1911, 0.8882, 0.0003], ["Sc", 0.9228, 0.7406, 0.2304], ["Si", 0.7259, 0.6299, 0.411], ["N", 0.086, 0.5807, 0.4718], ["Sc", 0.3451, 0.3174, 0.2168], ["O", 0.9968, 0.7712, 0.9118], ["O", 0.8676, 0.5625, 0.8751], ["O", 0.8579, 0.8946, 0.1902], ["N", 0.4774, 0.591, 0.5321], ["O", 0.3005, 0.4626, 0.5525], ["O", 0.2507, 0.7346, 0.4248], ["O", 0.9726, 0.0649, 0.8804], ["Si", 0.4201, 0.5, 0.6261], ["O", 0.2728, 0.2757, 0.7364], ["Si", 0.0212, 0.569, 0.6061], ["Sc", 0.4764, 0.0448, 0.209], ["N", 0.067, 0.1587, 0.6844], ["O", 0.7451, 0.3589, 0.8673], ["O", 0.9453, 0.4433, 0.5816], ["O", 0.4083, 0.2475, 0.4098], ["O", 0.9087, 0.2399, 0.0113], ["Sc", 0.7038, 0.8628, 0.7612], ["O", 0.7702, 0.7647, 0.8835], ["Sc", 0.3303, 0.5744, 0.4136], ["Sc", 0.6248, 0.9233, 0.4525], ["O", 0.2331, 0.0651, 0.8177], ["Sc", 0.6475, 0.3501, 0.6829], ["N", 0.4546, 0.0447, 0.8851], ["Sc", 0.3166, 0.9248, 0.8581], ["O", 0.4434, 0.7974, 0.9274], ["O", 0.0929, 0.665, 0.2544], ["O", 0.6633, 0.5242, 0.7411], ["O", 0.7584, 0.302, 0.5526], ["Si", 0.0966, 0.9593, 0.3787], ["O", 0.7317, 0.3292, 0.161], ["O", 0.9041, 0.3596, 0.3692], ["Si", 0.5465, 0.7042, 0.2497], ["O", 0.3912, 0.5536, 0.9606], ["O", 0.248, 0.4495, 0.3059], ["O", 0.3923, 0.5715, 0.7472], ["O", 0.5717, 0.9484, 0.0677], ["Si", 0.8656, 0.0076, 0.2766], ["O", 0.1614, 0.6367, 0.9951], ["O", 0.6006, 0.1533, 0.255], ["Sc", 0.899, 0.8261, 0.5417], ["O", 0.4768, 0.3691, 0.6473], ["O", 0.4595, 0.3352, 0.9166], ["Sc", 0.7801, 0.1144, 0.5457], ["O", 0.9343, 0.6809, 0.6217], ["O", 0.6656, 0.7214, 0.5061], ["O", 0.4774, 0.8343, 0.5155], ["Si", 0.1741, 0.1906, 0.7856], ["O", 0.7359, 0.9227, 0.5989], ["O", 0.0384, 0.4113, 0.2022], ["Si", 0.1123, 0.704, 0.3959], ["O", 0.3836, 0.8884, 0.1505]]}, "run_times": ["r²SCAN and HSE06 on the channel's crystal in our DFT code (4 atoms): 11 s on 16 vCPUs (Intel Xeon).", "melt, quench and vibrations of the glass with PET-MAD, 6 runs (112 atoms): 2,454 to 2,756 s each on 4 vCPUs (AMD EPYC).", "r²SCAN relaxation of the glass in our DFT code, 6 runs (112 atoms): 258 to 457 s each on 16 vCPUs (Intel Xeon).", "levels of the glass in our DFT code, once with HSE06 and twice with dielectric-dependent PBE0, 6 runs (112 atoms): 338 to 766 s each on 16 vCPUs (Intel Xeon).", "melt and quench of the insulator on the channel with PET-MAD, 10 runs (294 atoms): 1,019 to 3,264 s each on 16 vCPUs (AMD EPYC, Intel Xeon).", "r²SCAN relaxation of the stack in our DFT code, 10 runs (384 atoms): 346 to 936 s each on 16 vCPUs (Intel Xeon)."]}